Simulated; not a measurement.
{"formula": "SrSb2O6", "space_group": "P-31m", "property": "electronic permittivity and Born charges", "method": {"name": "HSE06 perturbation theory, with the ions held, on the structure from r²SCAN", "program": "dft", "known_error": "In our tests of HSE06 on 19 crystals without moments, the electronic permittivity was typically 2% from the measured one, and at worst 35% too low."}, "notes": ["The indices and the reflectance, at normal incidence, hold well below the gap and above the vibrations, and the polarisability is by Clausius and Mossotti's relation. A single permittivity is a mean over directions, and the single index and the reflectance follow from the mean electronic permittivity. The principal indices are listed lowest first, and the birefringence is their spread.", "Tensors have x along a and y in the plane of a and b, and a Born tensor is that of the atom at its site's listed position, with a row for each direction of the field.", "The structure's stability wasn't tested in HSE06.", "The values leave out spin–orbit coupling.", "The remaining notes are on the crystal's structure and ground state.", "The gap in r²SCAN is typically 20 to 30% too narrow, by our tests."], "values": {"electronic_permittivity": 3.14, "refractive_index": 1.77, "principal_refractive_indices": [1.661, 1.825, 1.825], "birefringence": 0.164, "reflectance_below_the_gap": 0.078, "electronic_polarisability_Å3_per_formula_unit": 13.0, "electronic_permittivity_tensor": [[3.33, 0, 0], [0, 3.33, 0], [0, 0, 2.76]], "born_charges_e": [{"site": "Sr", "mean": 2.66, "tensor": [[2.43, 0, 0], [0, 2.43, 0], [0, 0, 3.11]]}, {"site": "Sb", "mean": 4.31, "tensor": [[5.0, 0, 0], [0, 5.0, 0], [0, 0, 2.91]]}, {"site": "O", "mean": -1.88, "tensor": [[-1.64, 0, -0.36], [0, -2.5, 0], [-0.42, 0, -1.49]]}]}, "structure": {"cell": {"a": 5.291, "c": 5.397}, "sites": [["Sr", "1a", 0, 0, 0], ["Sb", "2d", "1/3", "2/3", 0.5], ["O", "6k", 0.3771, 0, 0.295]], "relaxed_in": "r²SCAN", "starting_structure": "a measured one from the Crystallography Open Database"}, "ground_state": {"method": "r²SCAN", "program": "dft", "energy_above_hull_meV_per_atom": 0, "magnetic_order": "none"}, "run_times": {"this_property": ["HSE06 single point (9 atoms, 3×3×3 k-mesh): 7 s on 16 vCPUs (AMD EPYC).", "HSE06 DFPT permittivity and Born charges with their ground state (9 atoms, 3×3×3 k-mesh, 4×4×4 k-mesh for the field's response in a reduced basis, 3×3×3 k-mesh for the exact exchange in that response): 4.6 min on 16 vCPUs (AMD EPYC).", "Together these used 75 vCPU-minutes."]}}